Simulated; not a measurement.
{"what": "The passage of one Au atom through monolayer 1H-MoSe₂ with two neighbouring empty Se columns.", "series": ["Metals through monolayer 1H-MoSe₂ with two neighbouring empty Se columns (the metal changes)", "Au through openings in monolayer 1H-MoSe₂ (the opening changes)"], "method": "Plane-wave PAW DFT in our DFT code, with a smooth cutoff about 450 eV, Gaussian smearing of 0.01 eV, a dipole correction and a search for lower electronic states at each minimum and top. Structures, and every value that names no other method, are from r²SCAN+rVV10 on Γ alone, at its own lattice constant. The values of HSE06+rVV10, rev-vdW-DF2, RPBE are single points at those structures, and not their own minima or saddles. HSE06's rVV10 has our DFT code's own fitted damping. RPBE has no dispersion. Each value under energies includes the change that r²SCAN+rVV10 gave on a Γ-centred 3×3 k-mesh. The periodic cell is neutral, with one guest, and the sheet free-standing, with no substrate, metal film or field. Energies are static, with no zero-point or thermal terms, and with collinear spin and no spin–orbit coupling.", "search": "The learned potential PET-MAD-S 1.6 proposed the structures: it dropped the atom on up to ten spots of each face (or of one, where they're alike) and put it at 16 random places in the sheet, all within 3.1 Å of the defect's middle, and relaxed 10 ways through, of which 3 had their minima relaxed in DFT. The minima and tops given here were then relaxed in r²SCAN+rVV10, with every atom free and the cell fixed, the tops by a climbing elastic band. The atom was also dropped into the widest channel, and straight over the potential's best landing, in r²SCAN+rVV10 itself. The path is the lowest over all those hops, which may be joined through copies by symmetry. Hops that looked far lower than the highest weren't climbed. No path was tried on which the atom stays behind in place of one of the sheet's, so a lower route may exist. The landings and the path were chosen on the coarser k-mesh. In choosing the deepest minimum, two more within 0.15 eV of the lowest were also compared on the finer one.", "lab_check": "The barriers are unchecked, as we found no measured one for a metal's passage through a known opening. Against related measurements, mostly on supported sheets or bulk crystals, r²SCAN+rVV10 missed two of our marks. Taking a top under the free atom's energy plus 0.3 eV as passable, it gave 4 of 5 reported outcomes (3 of them inferred with DFT's help), but not the only one that was blocked, Au at bilayer silica. For K on graphene it gave a binding 46% (0.46 eV) stronger, and a height just over 7% lower, than those on graphite, against marks of 25% and 7%. It met our marks on 6 bond lengths in graphene's holes (1.2% off on average; 4 are EXAFS fits of N-doped carbon powders) and on adatoms' sites and magnetism (5 of 6 right, but not Co's site).", "known_errors": "The search can miss a lower path or minimum. A second one, with other random starts and twice the effort, moved 5 of 58 random cases' barriers by over 0.1 eV: one down by 0.4 eV (53%), and four up by 8 to 14%. Another learned potential led DFT to a barrier over 0.1 eV lower in 2 of 27 (by 4 to 5%), and to such a deeper minimum in 1 of 28 (by 7% of its binding). Cells about twice as large moved 10 barriers by 0.05 eV on average (1.5% of their mean, but 45% of the smallest), and their binding energies by up to 7%, though the cases that depend most on the k-mesh weren't among them. In 4 cases VASP, on the same structures, differed by up to 0.02 eV in the barrier (at most 8%) and up to 0.13 eV in the binding energy (29% of that one).", "definitions": "A minimum counts if the guest has pulled none of the sheet's atoms from its place and lies within 3.9 Å of the defect's axis, or else only where no other was found. A landing is the lowest such one that an atom dropped from that side relaxed into, which can lie within the sheet, or at which the proposed paths stopped at over 2.2 Å from the middle on that side, if the way from there has the same top. A barrier is the path's top over that landing, so it leaves out the energy to get away again afterwards. The binding energy is the free atom's and the empty sheet's, less that of the deepest minimum that counts, which needn't lie on the path. A height is over the sheet's middle plane, as that lies about the atom. The solid metal is fcc Au.", "empty_sheet": {"cell": "Mo27Se50", "unstrained_lattice_constant_A": 3.304, "faces_are_alike": true, "widest_straight_channel_radius_to_the_nuclei_A": 2.0, "cell_moment_muB": {"r²SCAN+rVV10": 0.0, "HSE06+rVV10": 0.0, "rev-vdW-DF2": 0.0, "RPBE": 0.0}, "highest_filled_and_lowest_empty_level_from_the_upper_vacuum_eV": {"r²SCAN+rVV10": [-5.41, -4.77], "HSE06+rVV10": [-5.7, -4.52]}, "about": "This is the lowest form that was found from starts near the plain cut. One whose atoms have hopped to other sites could be lower.", "largest_move_as_the_opening_relaxed_A": 1.86}, "free_atom_moment_muB": {"r²SCAN+rVV10": 1.0, "HSE06+rVV10": 1.0, "rev-vdW-DF2": 1.0, "RPBE": 1.0}, "outcome": "In r²SCAN+rVV10 the opening holds the atom 2.3 eV more tightly than the perfect sheet does, so getting away costs more than passing.", "energies": {"barrier_from_above_eV": {"r²SCAN+rVV10": 0.92, "HSE06+rVV10": 0.67, "rev-vdW-DF2": 0.84, "RPBE": 1.08}, "binding_energy_eV": {"r²SCAN+rVV10": 3.37, "HSE06+rVV10": 3.23, "rev-vdW-DF2": 3.01, "RPBE": 1.91}, "top_over_the_free_atom_eV": {"r²SCAN+rVV10": -2.44, "HSE06+rVV10": -2.56, "rev-vdW-DF2": -2.17, "RPBE": -0.82}, "deepest_minimum_over_the_solid_metal_eV": {"r²SCAN+rVV10": 0.45}, "top_over_the_solid_metal_eV": {"r²SCAN+rVV10": 1.37}, "deepest_minimum_over_an_adatom_on_the_perfect_sheet_eV": {"r²SCAN+rVV10": -2.33, "HSE06+rVV10": -2.35, "rev-vdW-DF2": -2.07, "RPBE": -1.58}, "top_over_an_adatom_on_the_perfect_sheet_eV": {"r²SCAN+rVV10": -1.41, "HSE06+rVV10": -1.68, "rev-vdW-DF2": -1.23, "RPBE": -0.5}}, "agreement": {"barrier_from_above": "The 4 functionals span 0.41 eV (45% of r²SCAN+rVV10's value), and agree on the sign.", "binding_energy": "The 4 functionals span 1.46 eV (43% of r²SCAN+rVV10's value), and agree on the sign.", "top_over_the_free_atom": "The 4 functionals span 1.74 eV (71% of r²SCAN+rVV10's value), and agree on the sign."}, "rates": {"about": "log₁₀ of the passages a second of an atom at the upper landing, by Arrhenius's law with an assumed, and not calculated, attempt frequency of 10¹³ per second. It leaves out getting away on the far side, and the atom's leaving by easier ways.", "at_100_C": {"r²SCAN+rVV10": 0.6, "HSE06+rVV10": 4.0, "rev-vdW-DF2": 1.7, "RPBE": -1.6, "spread_in_decades": 5.5}, "at_400_C": {"r²SCAN+rVV10": 6.1, "HSE06+rVV10": 8.0, "rev-vdW-DF2": 6.7, "RPBE": 4.9, "spread_in_decades": 3.1}}, "landing_from_above": {"height_A": 1.24, "nearest_neighbours_A": {"Mo": [2.52, 2.69, 2.88], "Se": [2.57]}, "guest_hirshfeld_moment_muB": 0.04, "guest_bader_charge_e": -0.39, "largest_move_of_a_sheet_atom_A": 0.59, "cell_moment_muB": {"r²SCAN+rVV10": 1.0, "HSE06+rVV10": 1.0, "rev-vdW-DF2": 1.0, "RPBE": 1.0}, "highest_filled_and_lowest_empty_level_from_the_upper_vacuum_eV": {"r²SCAN+rVV10": [-5.35, -4.95], "HSE06+rVV10": [-5.64, -4.82]}}, "top_of_the_path": {"height_A": 0.0, "nearest_neighbours_A": {"Mo": [2.45, 2.54, 2.56]}, "guest_hirshfeld_moment_muB": 0.09, "guest_bader_charge_e": -0.74, "sheet_bonds_opened": ["Mo–Mo from 2.52 to 3.13 Å", "Mo–Se from 2.53 to 4.63 Å", "Mo–Se from 2.53 to 4.63 Å", "Mo–Mo from 2.35 to 3.42 Å"], "sheet_bonds_made": ["Mo–Se from 3.78 to 2.66 Å", "Mo–Se from 3.78 to 2.66 Å", "Mo–Se from 4.20 to 2.59 Å", "Mo–Se from 4.20 to 2.59 Å"], "largest_move_of_a_sheet_atom_A": 1.67, "cell_moment_muB": {"r²SCAN+rVV10": 1.0, "HSE06+rVV10": 1.0, "rev-vdW-DF2": 1.0, "RPBE": 1.0}, "highest_filled_and_lowest_empty_level_from_the_upper_vacuum_eV": {"r²SCAN+rVV10": [-5.28, -4.79], "HSE06+rVV10": [-5.53, -4.7]}, "energy_of_bending_the_sheet_alone_eV": 2.7}, "path": {"about": "From above to below, in r²SCAN+rVV10, without the finer mesh. Energies count from the landing from above, and the images' include the smearing's entropy.", "steps": [{"minimum_eV": 0.0, "height_A": 1.24, "nearest_neighbours_A": {"Mo": [2.52, 2.69, 2.88], "Se": [2.57]}}, {"hop": "a copy of another by symmetry", "top_eV": 0.54, "images_height_A": [1.24, 1.38, 1.48, 1.55, 1.66], "images_eV": [0.0, 0.17, 0.54, 0.22, 0.1], "images_cell_moment_muB": [1.0, 1.0, 1.0, 1.0, 1.0]}, {"minimum_eV": 0.1, "height_A": 1.66, "nearest_neighbours_A": {"Mo": [2.66, 2.71, 2.73]}}, {"hop": "climbed", "top_eV": 0.39, "images_height_A": [1.66, 1.77, 1.93, 2.02, 2.03], "images_eV": [0.1, 0.34, 0.23, 0.39, 0.07], "images_cell_moment_muB": [1.0, 1.0, 1.0, 1.0, 1.0], "its_dips_relaxed": [{"minimum_eV": 0.23, "height_A": 1.92, "nearest_neighbours_A": {"Mo": [2.69, 2.75, 2.77]}}]}, {"minimum_eV": 0.07, "height_A": 2.03, "nearest_neighbours_A": {"Mo": [2.7, 2.74, 2.75]}}, {"hop": "climbed", "top_eV": 0.96, "images_height_A": [2.03, 1.7, 1.22, 0.96, 0.8, 0.0, -0.93], "images_eV": [0.07, 0.41, 0.78, 0.84, 0.69, 0.96, 0.67], "images_cell_moment_muB": [1.0, 1.0, 1.0, 1.0, 1.0, 1.0, 1.0], "its_dips_relaxed": [{"minimum_eV": 0.67, "height_A": 0.93, "nearest_neighbours_A": {"Mo": [2.54, 2.58, 2.68], "Se": [2.75]}}]}, {"minimum_eV": 0.67, "height_A": -0.93, "nearest_neighbours_A": {"Mo": [2.54, 2.58, 2.68], "Se": [2.76]}}, {"hop": "climbed", "top_eV": 0.91, "images_height_A": [-0.93, -1.04, -1.34, -1.78, -2.03], "images_eV": [0.67, 0.91, 0.7, 0.33, 0.07], "images_cell_moment_muB": [1.0, 1.0, 1.0, 1.0, 1.0]}, {"minimum_eV": 0.07, "height_A": -2.03, "nearest_neighbours_A": {"Mo": [2.7, 2.74, 2.75]}}, {"hop": "a copy of another by symmetry", "top_eV": 0.39, "images_height_A": [-2.03, -2.02, -1.93, -1.77, -1.66], "images_eV": [0.07, 0.39, 0.23, 0.34, 0.1], "images_cell_moment_muB": [1.0, 1.0, 1.0, 1.0, 1.0], "its_dips_relaxed": [{"minimum_eV": 0.23, "height_A": -1.92, "nearest_neighbours_A": {"Mo": [2.69, 2.75, 2.77]}}]}, {"minimum_eV": 0.1, "height_A": -1.66, "nearest_neighbours_A": {"Mo": [2.66, 2.71, 2.73]}}, {"hop": "climbed", "top_eV": 0.54, "images_height_A": [-1.66, -1.55, -1.48, -1.38, -1.24], "images_eV": [0.1, 0.22, 0.54, 0.17, 0.0], "images_cell_moment_muB": [1.0, 1.0, 1.0, 1.0, 1.0]}, {"minimum_eV": 0.0, "height_A": -1.24, "nearest_neighbours_A": {"Mo": [2.52, 2.69, 2.88], "Se": [2.57]}}], "crosses_this_far_from_the_axis_A": 1.1, "higher_paths_tops_eV": [2.39, 2.39, 2.39]}, "structures": {"about": "Cartesian positions in Å, from r²SCAN+rVV10, of the guest and of 24 of the sheet's atoms about its way.", "cell": [[14.866, 8.583, 0.0], [-14.866, 8.583, 0.0], [0.0, 0.0, 17.0]], "empty": ["Mo 2.14 -0.85 0.00", "Se 3.93 -1.35 1.68", "Se 3.93 -1.35 -1.68", "Se -3.90 1.49 1.64", "Se -3.90 1.49 -1.64", "Mo -0.38 -0.86 0.00", "Mo -2.23 2.57 0.00", "Se -2.41 4.35 1.70", "Se -2.41 4.35 -1.70", "Mo 0.11 2.32 0.00", "Se 0.83 0.56 1.72", "Se 0.83 0.56 -1.72", "Mo -0.78 5.26 0.00", "Se 0.81 4.11 1.64", "Se 0.81 4.11 -1.64", "Mo 4.16 2.47 0.00", "Mo -2.32 -3.28 0.00", "Se -0.70 -4.23 1.68", "Se -0.70 -4.23 -1.68", "Mo 0.88 -3.24 0.00", "Se 2.47 -4.24 -1.67", "Mo -3.90 -0.42 0.00", "Se -2.21 -1.35 1.67", "Se -2.21 -1.35 -1.67"], "landing_from_above": ["Au 2.55 1.53 1.29", "Mo 2.05 -0.83 0.09", "Se 3.98 -1.32 1.69", "Se 3.86 -1.27 -1.59", "Se -3.94 1.47 1.64", "Se -3.92 1.49 -1.65", "Mo -0.46 -0.92 0.03", "Mo -2.29 2.57 0.02", "Se -2.44 4.36 1.72", "Se -2.40 4.35 -1.70", "Mo 0.02 2.27 0.11", "Se 0.31 0.47 1.98", "Se 0.71 0.54 -1.64", "Mo -0.79 5.25 0.02", "Se 0.82 4.16 1.68", "Se 0.84 4.06 -1.55", "Mo 4.44 2.53 -0.05", "Mo -2.34 -3.33 -0.02", "Se -0.73 -4.26 1.68", "Se -0.69 -4.24 -1.68", "Mo 0.85 -3.25 0.03", "Se 2.46 -4.21 -1.65", "Mo -3.94 -0.44 -0.02", "Se -2.32 -1.43 1.66", "Se -2.25 -1.39 -1.68"], "top_of_the_path": ["Au -0.82 0.67 0.00", "Mo 2.28 -0.76 0.00", "Se 4.00 -1.44 1.66", "Se 4.00 -1.44 -1.66", "Se -4.08 1.48 1.70", "Se -4.08 1.48 -1.70", "Mo -0.65 -1.87 0.00", "Mo -2.58 2.53 0.00", "Se -2.46 4.33 1.70", "Se -2.46 4.33 -1.70", "Mo 0.84 2.48 0.00", "Se 2.34 1.28 1.62", "Se 2.34 1.28 -1.62", "Mo -0.82 5.22 0.00", "Se 0.81 4.27 1.69", "Se 0.81 4.27 -1.69", "Mo 4.07 2.33 0.00", "Mo -2.75 -3.37 0.00", "Se -0.71 -4.01 1.58", "Se -0.71 -4.01 -1.58", "Mo 1.27 -3.35 0.00", "Se 2.64 -4.31 -1.77", "Mo -4.06 -0.38 0.00", "Se -2.45 -1.44 1.69", "Se -2.46 -1.44 -1.69"]}, "run_times": ["relaxation with r²SCAN+rVV10 in our DFT code (3 atoms): 7 s on 8 vCPUs (AMD EPYC).", "starting structures, relaxed by the learned potential PET-MAD-S 1.6 (77 atoms): 75 s on 4 vCPUs (AMD EPYC).", "r²SCAN+rVV10 relaxations in our DFT code, with searches for lower electronic states, 31 runs (77 to 78 atoms): 185 to 1,369 s each on 16 vCPUs (AMD EPYC, Intel Xeon).", "a search for resting places and paths, by the learned potential PET-MAD-S 1.6 (78 atoms): 961 s on 8 vCPUs (AMD EPYC).", "r²SCAN+rVV10 climbing elastic band in our DFT code, with a search for lower electronic states at its top, 8 runs (78 atoms): 1,202 to 3,494 s each on 16 vCPUs (AMD EPYC).", "single points in our DFT code, with searches for lower electronic states, by r²SCAN+rVV10, rev-vdW-DF2, RPBE, 6 runs (1 to 78 atoms): 32 to 1,493 s each on 16 vCPUs (AMD EPYC, Intel Xeon 6975P-C).", "HSE06+rVV10 single point in our DFT code, started from r²SCAN+rVV10's, with searches for lower electronic states, 3 runs (1 to 78 atoms): 14 to 102 s each on one H200.", "HSE06+rVV10 single point in our DFT code, started from r²SCAN+rVV10's, with searches for lower electronic states (78 atoms): 89 s on one H100.", "single points in our DFT code, with searches for lower electronic states, by r²SCAN+rVV10 (77 atoms): 379 s on 16 vCPUs (AMD EPYC).", "r²SCAN+rVV10 relaxation of the solid metal in our DFT code (1 atoms): 7 s on 8 vCPUs (AMD EPYC)."]}